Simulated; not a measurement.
{"formula": "Sr3Al3Ge2SbO14", "space_group": "P321", "property": "point defect", "of": {"defect": "Si on Al's site"}, "method": {"name": "r²SCAN supercell at one k-point, searched from several starting structures in PBEsol, corrected for its size, and set against HSE06's band edges", "program": "VASP 6.6.1, with our DFT code for the band edges and the permittivity, and pydefect 0.10.1 for the correction"}, "notes": ["Charges from +1 to −1 were calculated, in a supercell of 69 atoms whose images lie 9.7 Å apart. There, at one mean-value k-point, away from Γ, VASP relaxed eleven defect structures with PBEsol, and then, with r²SCAN, the best at each charge that the defect held. A relaxation stops, often at its first step in the second functional, once it is predicted to gain under 4 meV more in the first or 8 meV in the second, and that gain is counted. One that runs out of steps may have up to 50 meV left. The size correction (after Kumagai and Oba) uses a static permittivity of 9.5 to 12.5 by axis.", "The remaining notes are on the crystal's structure and ground state.", "The gap in r²SCAN is typically 20 to 30% too narrow, by our tests."], "caution": "Some of these results are doubtful; see the notes after them.", "structure": {"cell": {"a": 8.311, "c": 5.051}, "sites": [["Sr", "3e", 0.4259, 0, 0], ["Al", "3f", 0.7512, 0, 0.5], ["Ge", "2d", "1/3", "2/3", 0.4771], ["Sb", "1a", 0, 0, 0], ["O", "2d", "1/3", "2/3", 0.8167], ["O", "6g", 0.0968, 0.2195, 0.7633], ["O", "6g", 0.1586, 0.6998, 0.334]], "relaxed_in": "r²SCAN", "starting_structure": "a calculated one from the Materials Cloud three-dimensional crystals database, as copied in the data set Massive Atomic Diversity"}, "values": {"host_band_gap_eV": 5.47, "stable_charges": null, "transition_levels": [{"charges": "+1/0", "above_valence_band_eV": null, "below_conduction_band_eV": null}, {"charges": "0/-1", "above_valence_band_eV": null, "below_conduction_band_eV": null}], "formation_energy_with_fermi_level_at_valence_band_top_eV": {"+1": -2.95, "0": null, "-1": 5.98}, "formation_energy_with_fermi_level_in_mid_gap_eV": -0.22, "growth_for_these_energies": {"favours_the_defect": "most", "chemical_potentials_from_elements_at_0_K_eV": {"Si": -4.56, "Al": -4.99}, "in_equilibrium_with": ["solid Sr₃Al₂Ge₄O₁₄ from our own calculations", "solid Sb₂O₃ from the Materials Project", "solid SrGe₄O₉ from the Materials Project", "solid SrSiO₃ from the Materials Project", "solid SrAl₂Si₂O₈ from the Materials Project"]}, "unpaired_electrons": {"+1": 0, "0": 1, "-1": 0}}, "ground_state": {"method": "r²SCAN", "program": "our DFT code", "energy_above_hull_meV_per_atom": 0, "magnetic_order": "none"}, "notes_on_the_results": {"notes": ["Aligned by the mean electrostatic potential, HSE06's valence-band top lies 0.83 eV below r²SCAN's, and its conduction-band bottom 0.30 eV above r²SCAN's, whose gap is 4.34 eV with the supercell's settings. These values leave out spin–orbit coupling, which hardly changes the ground state's gap. Unless it is said below, a deep level stays put while those edges move, so its depth changes by that edge's shift.", "The charges' crossing (+1/−1) lies 4.47 eV above the valence-band top.", "At a charge of +1, it has 4 O at 1.65 Å, where Al had 4 O at 1.78 Å. At a charge of −1, it has 4 O at 1.58 to 1.67 Å, where Al had 4 O at 1.78 Å, and 2 O atoms have moved 0.7 to 0.9 Å off their sites. At a charge of 0 the defect has the localised electron. 34% of its orbital is on one Sb, with 54% in all on five O nearby. The Sb's 6 bonds to O, of 1.97 to 2.07 Å, lengthen by between 0.04 and 0.30 Å.", "The following capture's numbers are only for information, and aren't settled, since the energy of one of its two charges isn't. At a charge of 0 the defect can capture a hole from the valence-band top, which frees 4.36 eV. The atoms then move, by 3.1 amu^½ Å in mass-weighted distance, and give 1.79 eV to phonons, so the emission peaks at 2.57 eV. Of that relaxation, 0.40 eV is the correction for the cell's size, mostly for the ions' polarisation beyond it. The motion and its forces are only those within the cell. By the forces that set off that motion, the phonons' mean energy is 62 meV, and so the Huang–Rhys factor is 29. That makes the band 0.79 eV wide at half its height in the cold, and 0.86 eV at 300 K. The two states' parabolas cross 0.92 eV up, which is the classical barrier to capture without light. Any error in HSE06's gap passes into these energies.", "At a charge of 0 the electron is loosely trapped. In our tests such ones came out up to 1.1 eV deeper than in HSE06, so that charge's energy and levels aren't settled.", "These numbers aren't settled, and are only for information. The charges that came out stable are +1, 0 and −1. With the Fermi level at the valence-band top, the formation energy came out at 1.41 eV at a charge of 0. A localised carrier's energy is from an orbital of the distorted cell without it, and moves with its band edge from r²SCAN to HSE06. Counted from the valence-band top, the runs put the level (+1/0) at 4.36 eV and the level (0/−1) at 4.58 eV.", "O₂ is taken as no richer than at 1000 K and 1 bar, and all else is at 0 K. With the Fermi level less than 2.95 eV above the valence-band top its energy is below zero, so it would form until it had pushed the Fermi level back.", "Only the nearest neighbours are listed, so longer bonds may be left out. HSE06 often makes so wide a gap too narrow, by a few tenths of an eV or, in the widest, by over 2 eV, so levels may lie further from one edge or both than is given, and one just inside the true gap may be missed. The edges' error also passes into the formation energies of charged states, and of those with a shallow or localised carrier."], "on_the_method": {"known_error": "Twenty donors' levels were 0.15 eV from measured ones on average, but the seven deeper than 0.1 eV were 0.4 off and the worst 1.4; formation energies were 0.5 eV off for Schottky and Frenkel pairs, nearly all in halides, and a like calculation of neutral oxygen vacancies was 0.8 eV off."}}, "run_times": {"this_property": ["Our DFT code, r²SCAN single point (23 atoms, 36 k-points): 21 s on 4 vCPUs (Intel Xeon Platinum 8259CL).", "Our DFT code, HSE06 single point with band energies (23 atoms, 36 k-points, bands at 2 k-points): 74 s on 16 vCPUs (AMD EPYC).", "Our DFT code, r²SCAN single point with band energies (23 atoms, 72 k-points, bands at 4 k-points): 18 s on 4 vCPUs (AMD EPYC).", "Our DFT code, r²SCAN DFPT Γ-point phonons, permittivity and Born charges with their ground state (23 atoms, 36 k-points, further k-points of its own for the field's response): 71 s on 16 vCPUs (AMD EPYC).", "pydefect, finite-size charge corrections, 14 runs: 3 s each on 4 vCPUs (AMD EPYC), summing to 42 s.", "Its runs, timed or not, include those on the perfect crystal, and any on an element, but not those behind its hull of competing phases."]}}